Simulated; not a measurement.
{"series": "Ions by the loss of CO from M(CO)5, in the gas", "what_changes": "the central atom, M", "about": "These values are gathered from the members' own records, and the series may have further members that aren't given here. A pair of members is compared in the methods that have both. The methods disagree on it if two put it in opposite orders, each by more than any stated margin, and it's otherwise too close to tell if one is within that margin. Signs are counted likewise. A percentage is null where the mean size is within the margin. Agreement between methods doesn't show that they're right.", "quantities": [{"quantity": "the threshold at 0 K of dissociative ionisation, in eV", "methods_and_checks": ["A threshold is the least energy that an electron has to bring for the parts at rest, with no barrier or resonance calculated, and a negative one means that the step gives out energy. Single points in PySCF, in a triple-zeta basis with diffuse functions (quadruple zeta for CCSD(T)), on ωB97X-D3(BJ) structures, with a shared spin–orbit shift and, unless the value is vertical, zero-point energy. A member may never have been made. Each ion has the lowest form that any start reached. Other isomers weren't searched for, and may lie lower. The check that follows covers only the members that are marked as within it. On 16 measured thresholds of dissociative ionisation (of halomethanes, three hydrides and three carbonyls), ωB97M-V is off by a mean of 0.25 eV (2.1%), which passes the limit of 3% that was set beforehand, as do its trends."], "members": [{"member": "e⁻ + Cr(CO)5 → Cr(CO)4⁺ + CO + 2 e⁻", "note": "It's within the check. The methods disagree on the spin of Cr(CO)4⁺: the quartet is lower in PBE0-D3(BJ) and r²SCAN-D4, by up to 0.15 eV. The relaxed Cr(CO)4⁺ is taken as the sextet in every method. ωB97M-V lies 0.88 eV outside the other functionals' range for this value, so the main value is unsure. In smaller compounds of transition metals where it did so, CCSD(T) usually lay towards the others.", "ωB97M-V": 7.79, "PBE0-D3(BJ)": 8.68, "r²SCAN-D4": 9.55, "B2GP-PLYP-D3(BJ)": 9.73}, {"member": "e⁻ + W(CO)5 → W(CO)4⁺ + CO + 2 e⁻", "note": "ωB97M-V lies 0.59 eV outside the other functionals' range for this value, so the main value is unsure. In smaller compounds of transition metals where it did so, CCSD(T) usually lay towards the others.", "ωB97M-V": 9.66, "PBE0-D3(BJ)": 10.25, "r²SCAN-D4": 10.44, "B2GP-PLYP-D3(BJ)": 10.3}, {"member": "e⁻ + Mn(CO)5 → Mn(CO)4⁺ + CO + 2 e⁻", "note": "The methods disagree on the spin of Mn(CO)4⁺: the triplet is lower in r²SCAN-D4 and B2GP-PLYP-D3(BJ), by up to 0.14 eV. The relaxed Mn(CO)4⁺ is taken as the quintet in every method. The methods disagree on the spin of Mn(CO)4⁺: the singlet is lower in r²SCAN-D4, by up to 0.07 eV. The relaxed Mn(CO)4⁺ is taken as the quintet in every method. Its own record has more doubts.", "ωB97M-V": 8.18, "PBE0-D3(BJ)": 8.91, "r²SCAN-D4": 9.96, "B2GP-PLYP-D3(BJ)": 10.51}, {"member": "e⁻ + Fe(CO)5 → Fe(CO)4⁺ + CO + 2 e⁻", "note": "It's within the check. ωB97M-V's threshold for Fe(CO)4⁺ + CO is 0.86 eV (10%) below the measured value that our check had for this molecule. CCSD(T) is within 0.42 eV of it. The methods disagree on the spin of Fe(CO)4⁺: the quartet is lower in ωB97M-V, by up to 0.05 eV. The relaxed Fe(CO)4⁺ is taken as the doublet in every method. Its own record has more doubts.", "ωB97M-V": 8.29, "PBE0-D3(BJ)": 8.87, "r²SCAN-D4": 9.61, "B2GP-PLYP-D3(BJ)": 10.93, "CCSD(T)": 9.3}, {"member": "e⁻ + Ru(CO)5 → Ru(CO)4⁺ + CO + 2 e⁻", "note": "ωB97M-V lies 0.49 eV outside the other functionals' range for this value, so the main value is unsure. In smaller compounds of transition metals where it did so, CCSD(T) usually lay towards the others.", "ωB97M-V": 8.42, "PBE0-D3(BJ)": 8.92, "r²SCAN-D4": 9.21, "B2GP-PLYP-D3(BJ)": 9.21}], "agreement": {"margin": 0.05, "all methods": {"on_each_member's_sign": {"agree": 5, "disagree": 0}, "on_each_pair's_order": {"agree": 4, "disagree": 6}}, "PBE0-D3(BJ) against ωB97M-V": {"on_each_member's_sign": {"agree": 5, "disagree": 0}, "on_each_pair's_order": {"agree": 7, "disagree": 0, "too_close_to_tell": 3}, "mean_difference": 0.658, "mean_absolute_difference_as_percent_of_the_mean_size": 7.8, "mean_absolute_difference_in_changes_between_members_as_percent_of_their_mean_size": 23.4}, "r²SCAN-D4 against ωB97M-V": {"on_each_member's_sign": {"agree": 5, "disagree": 0}, "on_each_pair's_order": {"agree": 6, "disagree": 4}, "mean_difference": 1.29, "mean_absolute_difference_as_percent_of_the_mean_size": 15.2, "mean_absolute_difference_in_changes_between_members_as_percent_of_their_mean_size": 74.6}, "B2GP-PLYP-D3(BJ) against ωB97M-V": {"on_each_member's_sign": {"agree": 5, "disagree": 0}, "on_each_pair's_order": {"agree": 5, "disagree": 5}, "mean_difference": 1.67, "mean_absolute_difference_as_percent_of_the_mean_size": 19.7, "mean_absolute_difference_in_changes_between_members_as_percent_of_their_mean_size": 139.2}}}, {"quantity": "the threshold at 0 K of dissociative attachment, with the electron on what remains, in eV", "methods_and_checks": ["A threshold is the least energy that an electron has to bring for the parts at rest, with no barrier or resonance calculated, and a negative one means that the step gives out energy. Single points in PySCF, in a triple-zeta basis with diffuse functions (quadruple zeta for CCSD(T)), on ωB97X-D3(BJ) structures, with a shared spin–orbit shift and, unless the value is vertical, zero-point energy. A member may never have been made. Each ion has the lowest form that any start reached. Other isomers weren't searched for, and may lie lower. Thresholds of attachment aren't checked against measurements."], "members": [{"member": "e⁻ + Cr(CO)5 → Cr(CO)4⁻ + CO", "note": "In the reference determinant of B2GP-PLYP-D3(BJ), Cr(CO)4⁻ is a mixture of spins (⟨S²⟩ is 0.96, against 0.75 for a pure doublet), which makes B2GP-PLYP-D3(BJ) less sure.", "ωB97M-V": 0.03, "PBE0-D3(BJ)": -0.03, "r²SCAN-D4": -0.15, "B2GP-PLYP-D3(BJ)": 0.1}, {"member": "e⁻ + W(CO)5 → W(CO)4⁻ + CO", "ωB97M-V": -0.03, "PBE0-D3(BJ)": -0.01, "r²SCAN-D4": -0.08, "B2GP-PLYP-D3(BJ)": 0.01}, {"member": "e⁻ + Mn(CO)5 → Mn(CO)4⁻ + CO", "ωB97M-V": -0.24, "PBE0-D3(BJ)": -0.31, "r²SCAN-D4": -0.46, "B2GP-PLYP-D3(BJ)": -0.78}, {"member": "e⁻ + Fe(CO)5 → Fe(CO)4⁻ + CO", "note": "The double hybrid lies 1.88 eV outside the other functionals' range for this value. Either side may be wrong, as where one determinant describes a species badly. In the reference determinant of CCSD(T), Fe(CO)4⁻ is a mixture of spins (⟨S²⟩ is 1.12, against 0.75 for a pure doublet), which makes CCSD(T) and B2GP-PLYP-D3(BJ) less sure.", "ωB97M-V": -0.59, "PBE0-D3(BJ)": -0.6, "r²SCAN-D4": -0.72, "B2GP-PLYP-D3(BJ)": 1.29, "CCSD(T)": -0.51}, {"member": "e⁻ + Ru(CO)5 → Ru(CO)4⁻ + CO", "ωB97M-V": -0.42, "PBE0-D3(BJ)": -0.49, "r²SCAN-D4": -0.63, "B2GP-PLYP-D3(BJ)": -0.54}], "agreement": {"margin": 0.05, "all methods": {"on_each_member's_sign": {"agree": 2, "disagree": 2, "too_close_to_tell": 1}, "on_each_pair's_order": {"agree": 4, "disagree": 6}}, "PBE0-D3(BJ) against ωB97M-V": {"on_each_member's_sign": {"agree": 3, "disagree": 0, "too_close_to_tell": 2}, "on_each_pair's_order": {"agree": 9, "disagree": 0, "too_close_to_tell": 1}, "mean_difference": -0.038, "mean_absolute_difference_as_percent_of_the_mean_size": 17.6, "mean_absolute_difference_in_changes_between_members_as_percent_of_their_mean_size": 14.7}, "r²SCAN-D4 against ωB97M-V": {"on_each_member's_sign": {"agree": 3, "disagree": 0, "too_close_to_tell": 2}, "on_each_pair's_order": {"agree": 9, "disagree": 1}, "mean_difference": -0.158, "mean_absolute_difference_as_percent_of_the_mean_size": 60.3, "mean_absolute_difference_in_changes_between_members_as_percent_of_their_mean_size": 25.8}, "B2GP-PLYP-D3(BJ) against ωB97M-V": {"on_each_member's_sign": {"agree": 2, "disagree": 1, "too_close_to_tell": 2}, "on_each_pair's_order": {"agree": 5, "disagree": 5}, "mean_difference": 0.266, "mean_absolute_difference_as_percent_of_the_mean_size": 202.3, "mean_absolute_difference_in_changes_between_members_as_percent_of_their_mean_size": 308.6}}}]}